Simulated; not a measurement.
{"material": "amorphous Hf₀.₉Tm₀.₁O₁.₉₅ on 4H-SiC", "family": "amorphous insulators on GaN and silicon carbide", "design": {"channel": "4H-SiC", "host": "Hf", "guest": "Tm", "share": 0.1, "nitrogen": 0}, "what": "one cell of amorphous Hf₀.₉Tm₀.₁O₁.₉₅", "formula": "Hf32Tm4O70", "method": "Quenched from the melt with the learned potential PET-MAD, which also gave the vibrations, and relaxed with its cell in r²SCAN (our DFT code). The gap with vibrations is from one snapshot, so its difference from the gap at rest is noisy. A gap is at Γ. It passes over one filled level for every 20 anions, and up to as many empty ones that are spread over fewer than ten atoms. The optical permittivity is from r²SCAN in VASP.", "check_against_measurements": {"summary": "Barriers for holes were compared with 18 photoemission values from three groups, mostly of simple oxides on GaN. A change of insulator within one group's values was 0.63 eV off, against 1.03 eV for predicting no change, but among the metal oxides alone it was hardly better than predicting no change. Barriers for electrons failed the same check (1.6 eV off, no better than no change), and oxynitrides, the interface's own dipole and the other properties are unchecked.", "properties": {"barrier for holes": {"bar": "missed, with an error in a change of 0.63 eV, where 0.5 was allowed and predicting no change gives 1.03", "least_change_taken_as_resolved": "0.65 eV"}}, "failed": {"barrier for electrons": "an error in a change of 1.63 eV, against a bar of 0.50 and 1.60 for predicting no change"}}, "known_limit": "Against 12 measured cases on GaN and SiC, ten of this method's conduction edges were within about 0.8 eV, as often high as low. MgO's was about 3 eV too low, and that of an oxide of Al and Ti 1.5 eV too high. So a change in the barrier for electrons between insulators was no better than predicting none. Where our DFT code holds a lanthanide's 4f shell in the core, it uses pslibrary's PAW files with an added f projector. That projector was set by agreement with VASP, so a repeat in VASP isn't wholly independent.", "caveats": ["The learned potential treated Tm as Lu. DFT has Tm with its 4f shell in the core, so the edges leave out any 4f levels.", "By our own rule, a cell is partly crystallised if its cations' strongest Bragg peak is over half a perfect crystal's. Glassy ones have 0.15 to 0.4 of it, and some lie between.", "The hybrid's gaps of these glasses can miss those of real films by about 2 eV either way. Silica's is 9.9 eV against a measured 8.9 (Afanas'ev and Stesmans, 2000), and MgO's barriers on GaN are 2.3 eV for holes and 0.1 for electrons, against a measured 1.2 and 2.8 (Supardan and colleagues, 2019)."], "quench_ps": 14.1, "partly_crystallised": false, "density_g_cm3": 8.923, "optical_permittivity_zz": 3.931, "gap_ev": {"r2scan": 4.585, "hse06": 5.686, "dielectric_dependent_pbe0": 6.493, "dielectric_dependent_pbe0_with_vibrations": 6.294}, "cations": {"Hf": {"anions_around": 6.281, "median_bond_angstrom": 2.104}, "Tm": {"anions_around": 6.75, "median_bond_angstrom": 2.256}}, "largest_force_left_ev_angstrom": 0.048, "structure_from_learned_potential": {"lattice_angstrom": [[11.199, 0.0, 0.0], [0.0, 11.199, 0.0], [0.0, 0.0, 11.199]], "sites_fractional": [["O", 0.4276, 0.6924, 0.376], ["Tm", 0.454, 0.8276, 0.0509], ["O", 0.1261, 0.3083, 0.3195], ["O", 0.4314, 0.225, 0.4191], ["Hf", 0.6846, 0.3044, 0.7455], ["Hf", 0.1518, 0.4379, 0.488], ["Hf", 0.4423, 0.3802, 0.5346], ["Hf", 0.8602, 0.4072, 0.4784], ["Hf", 0.3033, 0.2994, 0.7755], ["Hf", 0.0225, 0.6845, 0.3744], ["O", 0.264, 0.133, 0.2576], ["O", 0.2077, 0.9415, 0.5494], ["O", 0.7456, 0.0904, 0.017], ["O", 0.0276, 0.102, 0.6609], ["O", 0.0155, 0.7814, 0.5186], ["O", 0.0807, 0.2506, 0.0988], ["O", 0.1187, 0.0202, 0.111], ["Hf", 0.3304, 0.8381, 0.4867], ["O", 0.6914, 0.7866, 0.6928], ["O", 0.2523, 0.4453, 0.1555], ["O", 0.3199, 0.445, 0.3927], ["O", 0.3353, 0.6661, 0.125], ["O", 0.4351, 0.974, 0.4366], ["Hf", 0.9901, 0.2734, 0.7069], ["O", 0.8499, 0.8456, 0.1459], ["O", 0.2111, 0.5751, 0.5925], ["O", 0.3008, 0.4621, 0.8755], ["O", 0.8816, 0.6376, 0.7587], ["O", 0.7312, 0.534, 0.5357], ["O", 0.162, 0.9919, 0.8598], ["O", 0.9689, 0.1145, 0.4214], ["O", 0.6362, 0.1186, 0.2689], ["Hf", 0.4996, 0.1061, 0.5568], ["Hf", 0.6051, 0.2977, 0.2734], ["Hf", 0.2406, 0.5897, 0.9857], ["O", 0.3932, 0.9254, 0.8524], ["O", 0.6556, 0.7686, 0.4509], ["O", 0.5784, 0.2743, 0.5973], ["O", 0.2145, 0.7552, 0.3594], ["Hf", 0.0739, 0.1306, 0.2646], ["O", 0.5413, 0.6344, 0.7632], ["Hf", 0.7141, 0.6101, 0.6993], ["O", 0.3973, 0.152, 0.7073], ["O", 0.3717, 0.7069, 0.8948], ["O", 0.8809, 0.8577, 0.9264], ["O", 0.9161, 0.4429, 0.2924], ["O", 0.9906, 0.5511, 0.5079], ["Hf", 0.2989, 0.6046, 0.2867], ["Hf", 0.1516, 0.1334, 0.9659], ["O", 0.8957, 0.1458, 0.205], ["Tm", 0.8973, 0.482, 0.8902], ["Hf", 0.7347, 0.7928, 0.2811], ["Hf", 0.7923, 0.5192, 0.1813], ["O", 0.5521, 0.4304, 0.3831], ["O", 0.0543, 0.7429, 0.1985], ["Hf", 0.7166, 0.9085, 0.5581], ["Hf", 0.7352, 0.9192, 0.024], ["O", 0.4561, 0.2594, 0.1811], ["Hf", 0.9663, 0.743, 0.0415], ["O", 0.4395, 0.4092, 0.7188], ["O", 0.8038, 0.9272, 0.3846], ["Hf", 0.8741, 0.2092, 0.0312], ["Tm", 0.4476, 0.0567, 0.2405], ["O", 0.6763, 0.0784, 0.5075], ["O", 0.9035, 0.3937, 0.0681], ["O", 0.9752, 0.1083, 0.9309], ["Hf", 0.3118, 0.3025, 0.2716], ["Hf", 0.0481, 0.6407, 0.6745], ["O", 0.4814, 0.0264, 0.0515], ["O", 0.327, 0.1955, 0.9322], ["Hf", 0.1771, 0.8755, 0.1969], ["O", 0.0734, 0.8165, 0.7348], ["O", 0.8361, 0.618, 0.0362], ["Hf", 0.3647, 0.5819, 0.7297], ["Hf", 0.521, 0.8146, 0.7658], ["O", 0.82, 0.3053, 0.6265], ["Hf", 0.062, 0.4178, 0.1734], ["Hf", 0.2295, 0.8281, 0.8273], ["Hf", 0.0338, 0.9722, 0.5221], ["O", 0.3505, 0.8955, 0.1968], ["O", 0.7115, 0.4686, 0.8112], ["O", 0.0202, 0.4571, 0.742], ["O", 0.0173, 0.3278, 0.5328], ["Hf", 0.578, 0.6052, 0.424], ["O", 0.1277, 0.5429, 0.3235], ["O", 0.6519, 0.6192, 0.2541], ["Hf", 0.7946, 0.11, 0.3607], ["O", 0.3607, 0.7719, 0.6605], ["O", 0.8746, 0.9417, 0.6247], ["O", 0.76, 0.2894, 0.3851], ["O", 0.6065, 0.8499, 0.92], ["Hf", 0.4631, 0.0902, 0.8881], ["O", 0.1544, 0.7855, 0.9954], ["O", 0.607, 0.1812, 0.8403], ["O", 0.8563, 0.289, 0.8502], ["O", 0.0964, 0.9594, 0.3339], ["O", 0.6847, 0.3844, 0.1481], ["O", 0.5524, 0.9564, 0.6534], ["O", 0.1327, 0.2587, 0.8249], ["Tm", 0.9721, 0.9666, 0.7952], ["O", 0.2623, 0.3347, 0.5938], ["O", 0.4685, 0.5586, 0.5618], ["O", 0.0673, 0.5568, 0.0326], ["O", 0.861, 0.6655, 0.3045], ["O", 0.6177, 0.8562, 0.1592], ["O", 0.1844, 0.6418, 0.8067]]}, "structure_after_r2scan": {"lattice_angstrom": [[11.281, -0.089, 0.148], [-0.089, 11.341, -0.093], [0.148, -0.093, 10.924]], "sites_fractional": [["O", 0.4281, 0.6931, 0.3724], ["Tm", 0.4485, 0.8364, 0.0598], ["O", 0.1183, 0.3182, 0.3175], ["O", 0.4678, 0.2104, 0.42], ["Hf", 0.6805, 0.3135, 0.7544], ["Hf", 0.1534, 0.427, 0.4795], ["Hf", 0.4441, 0.3684, 0.5252], ["Hf", 0.8581, 0.4087, 0.4836], ["Hf", 0.3031, 0.3008, 0.774], ["Hf", 0.0153, 0.6751, 0.3722], ["O", 0.2659, 0.1461, 0.2764], ["O", 0.2089, 0.9405, 0.5434], ["O", 0.7388, 0.0706, 0.0078], ["O", 0.0263, 0.1005, 0.6612], ["O", 0.0125, 0.7759, 0.517], ["O", 0.1373, 0.2629, 0.107], ["O", 0.131, 0.0242, 0.1125], ["Hf", 0.3327, 0.8407, 0.4763], ["O", 0.6978, 0.79, 0.7059], ["O", 0.2492, 0.4705, 0.1325], ["O", 0.323, 0.4286, 0.3645], ["O", 0.3193, 0.6888, 0.1256], ["O", 0.4474, 0.9739, 0.4468], ["Hf", 0.9875, 0.2709, 0.7052], ["O", 0.8436, 0.8351, 0.1464], ["O", 0.2094, 0.5706, 0.5844], ["O", 0.2907, 0.4675, 0.8661], ["O", 0.8901, 0.6361, 0.7662], ["O", 0.7293, 0.5378, 0.5433], ["O", 0.1649, 0.9947, 0.8568], ["O", 0.9695, 0.1096, 0.4221], ["O", 0.6454, 0.117, 0.2653], ["Hf", 0.5152, 0.1061, 0.567], ["Hf", 0.6071, 0.2902, 0.2777], ["Hf", 0.2353, 0.5979, 0.9806], ["O", 0.3955, 0.9258, 0.8584], ["O", 0.6504, 0.7665, 0.4631], ["O", 0.5818, 0.2776, 0.6057], ["O", 0.2101, 0.7508, 0.3578], ["Hf", 0.0803, 0.1306, 0.2673], ["O", 0.5384, 0.6344, 0.7372], ["Hf", 0.7202, 0.6162, 0.7089], ["O", 0.3996, 0.1529, 0.7106], ["O", 0.3708, 0.708, 0.8865], ["O", 0.881, 0.8499, 0.9243], ["O", 0.9134, 0.4528, 0.2914], ["O", 0.9897, 0.5459, 0.5099], ["Hf", 0.2979, 0.6062, 0.2837], ["Hf", 0.15, 0.1369, 0.9635], ["O", 0.9077, 0.1526, 0.1982], ["Tm", 0.901, 0.4773, 0.8929], ["Hf", 0.7283, 0.7923, 0.2867], ["Hf", 0.7833, 0.5194, 0.1884], ["O", 0.566, 0.4292, 0.3874], ["O", 0.045, 0.744, 0.1993], ["Hf", 0.721, 0.9087, 0.5666], ["Hf", 0.7317, 0.9026, 0.0224], ["O", 0.459, 0.2643, 0.1804], ["Hf", 0.9639, 0.7369, 0.0386], ["O", 0.4373, 0.4093, 0.7137], ["O", 0.7991, 0.9272, 0.3853], ["Hf", 0.8488, 0.2049, 0.0299], ["Tm", 0.4435, 0.0659, 0.2601], ["O", 0.6913, 0.0811, 0.5195], ["O", 0.9229, 0.3768, 0.0627], ["O", 0.9734, 0.1163, 0.942], ["Hf", 0.2956, 0.31, 0.2189], ["Hf", 0.0497, 0.6427, 0.6707], ["O", 0.4723, 0.0296, 0.0597], ["O", 0.3258, 0.203, 0.9366], ["Hf", 0.1766, 0.8704, 0.1935], ["O", 0.0765, 0.821, 0.7296], ["O", 0.8329, 0.6086, 0.0412], ["Hf", 0.3578, 0.5798, 0.7172], ["Hf", 0.5188, 0.8111, 0.7666], ["O", 0.8177, 0.3108, 0.6309], ["Hf", 0.0594, 0.422, 0.1698], ["Hf", 0.2316, 0.8327, 0.82], ["Hf", 0.0366, 0.9673, 0.521], ["O", 0.3456, 0.904, 0.2214], ["O", 0.7113, 0.4764, 0.8209], ["O", 0.0208, 0.4507, 0.7419], ["O", 0.0137, 0.3247, 0.5295], ["Hf", 0.5726, 0.6048, 0.4314], ["O", 0.1283, 0.5423, 0.3187], ["O", 0.644, 0.6165, 0.2546], ["Hf", 0.7984, 0.1107, 0.3621], ["O", 0.36, 0.7765, 0.6522], ["O", 0.8787, 0.9368, 0.6298], ["O", 0.7659, 0.2877, 0.3848], ["O", 0.6001, 0.8299, 0.9277], ["Hf", 0.4594, 0.0952, 0.8945], ["O", 0.151, 0.7918, 0.9938], ["O", 0.6002, 0.195, 0.8557], ["O", 0.8469, 0.2856, 0.8522], ["O", 0.0948, 0.9579, 0.3315], ["O", 0.7, 0.3681, 0.1445], ["O", 0.5632, 0.9599, 0.6691], ["O", 0.1327, 0.2565, 0.8194], ["Tm", 0.9754, 0.9667, 0.8008], ["O", 0.2644, 0.33, 0.5847], ["O", 0.4445, 0.5476, 0.5463], ["O", 0.0589, 0.5647, 0.0233], ["O", 0.8498, 0.6651, 0.3131], ["O", 0.6124, 0.8556, 0.167], ["O", 0.1823, 0.648, 0.801]]}, "run_times": ["r²SCAN and HSE06 on the channel's crystal in our DFT code (8 atoms): 8 s on 16 vCPUs (Intel Xeon).", "melt, quench and vibrations of the glass with PET-MAD, 6 runs (106 atoms): 1,986 to 2,251 s each on 4 vCPUs (AMD EPYC).", "r²SCAN relaxation of the glass in our DFT code, 6 runs (106 atoms): 213 to 810 s each on 16 vCPUs (AMD EPYC, Intel Xeon).", "levels of the glass in our DFT code, once with HSE06 and twice with dielectric-dependent PBE0, 6 runs (106 atoms): 457 to 835 s each on 16 vCPUs (AMD EPYC, Intel Xeon).", "melt and quench of the insulator on the channel with PET-MAD, 10 runs (286 atoms): 1,159 to 1,837 s each on 16 vCPUs (AMD EPYC).", "r²SCAN relaxation of the stack in our DFT code, 10 runs (382 atoms): 309 to 1,079 s each on 16 vCPUs (AMD EPYC, Intel Xeon)."]}